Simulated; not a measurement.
{"formula": "BaCaPd2", "space_group": "Amm2", "property": "electric field gradients and quadrupole couplings", "method": {"name": "r²SCAN", "program": "our DFT code", "known_error": "In our tests on 74 crystals, 83 quadrupole couplings of various elements lay typically 10% from the measured ones, and within 25% four times in five, though small ones can be far off."}, "notes": ["The gradients are for atoms at rest. Vzz is the tensor's principal value of largest size. A coupling is the size of eQVzz/h, for the isotope's tabulated quadrupole moment Q (Stone, IAEA, INDC(NDS)-0833, 2021). A site's number counts its element's sites in the structure's order."], "caution": "Some of these results are doubtful; see the notes after them.", "structure": {"cell": {"a": 4.512, "b": 4.174, "c": 11.467}, "sites": [["Ba", "2a", 0, 0, 0], ["Ca", "2b", 0.5, 0, 0.2749], ["Pd", "2a", 0, 0, 0.7232], ["Pd", "2b", 0.5, 0, 0.5813]], "relaxed_in": "r²SCAN", "starting_structure": "a calculated one from the Alexandria database"}, "values": {"sites": {"Ba": {"Vzz_1e21_V_per_m2": 1.62, "asymmetry": 0.94, "Vzz_axis": "along a", "isotope": "137Ba", "quadrupole_coupling_size_MHz": 9.22, "highest_NQR_line_MHz": 5.25}, "Ca": {"Vzz_1e21_V_per_m2": -1.7, "asymmetry": 0.51, "isotope": "43Ca", "quadrupole_coupling_size_MHz": 1.68, "highest_NQR_line_MHz": 0.35}, "Pd1": {"Vzz_1e21_V_per_m2": -6.62, "asymmetry": 0.39, "isotope": "105Pd", "quadrupole_coupling_size_MHz": 106, "highest_NQR_line_MHz": 30.8}, "Pd2": {"Vzz_1e21_V_per_m2": 8.32, "asymmetry": 0.14, "isotope": "105Pd", "quadrupole_coupling_size_MHz": 133, "highest_NQR_line_MHz": 39.7}}}, "ground_state": {"method": "r²SCAN", "program": "our DFT code", "energy_above_hull_meV_per_atom": 40, "magnetic_order": "none"}, "notes_on_the_results": {"notes": ["The gradient at Pd1 and Pd2 is what is left of large parts that cancel. In our repeats of gradients over 0.3 × 10²¹ V/m² that passed our other checks, our DFT code's and VASP's sizes differed by over a quarter at 3 of 36 sites of Pd and 12 of 55 of Pt.", "At Ca, Pd1 and Pd2, a coarser mesh of k-points may change the gradient by up to a quarter, or by 0.04 × 10²¹ V/m² where it is small.", "Where the asymmetry is near 1, Vzz's sign and axis say little."]}, "run_times": {"this_property": ["Our DFT code, r²SCAN single point with electric field gradients, 2 runs (4 atoms): 22 s (3,528 k-points) and 53 s (9,438 k-points) on 16 vCPUs (AMD EPYC)."]}}